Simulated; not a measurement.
{"formula": "BaY2O4", "space_group": "Cmcm", "property": "relaxed structure and formation energy", "method": {"name": "r²SCAN", "program": "dft", "known_error": "On oxides and halides in our tests, it missed measured formation enthalpies by 0.07 eV per atom and volumes by 1% on average. Its competing phases and elements may have used any of our builds. Put on one zero, their energies agreed within 0.13 meV per atom in nine of ten, but about one magnetic run in fifty ended in another state."}, "notes": ["A learned potential took the relaxation's first steps, and DFT finished it. No distortion of lower symmetry was looked for, except any that an order of spins or orbitals brings, so the crystal may be unstable against one.", "The hull is built from a list of measured and predicted phases of these elements, in the same method. Most of those were relaxed by a learned potential and then loosely by DFT, which in a few left the potential's cell as it was.", "In our tests the cohesive energies of 22 transition metals missed by 0.4 eV per atom on average, and a compound carries its elements' errors in proportion.", "A label such as O1 counts that element's sites, in the structure's order.", "The formation energy is relative to bcc Ba, hcp Y (ferromagnetic in r²SCAN, unlike the real metal; the moments lower that metal by about 40 meV per Y atom) and O₂ molecules.", "The gap in r²SCAN is typically 20 to 30% too narrow, by our tests."], "values": {"formation_energy_eV_per_atom": -3.541, "energy_above_hull_meV_per_atom": 44, "cohesive_energy_eV_per_atom": 6.63, "band_gap_eV": 3.43, "gap_is_direct": false, "least_direct_gap_eV": 3.46, "density_g_per_cm3": 5.69, "volume_Å3_per_atom": 15.81, "magnetic_order": "none", "dimensions_of_bonding": 3, "is_polar": false, "nearest_neighbours_Å": {"Y–O": 2.21, "Ba–O": 2.6}, "neighbours": {"Ba": "8 O (2 at 2.60, 4 at 2.80 and 2 at 3.12 Å) [1 more O at 3.71 Å]", "Y": "6 O at 2.21 to 2.43 Å [YO₆ octahedron, angles 79 to 99°]", "O1": "4 Y at 2.43 Å and 2 Ba at 3.12 Å", "O2": "2 Y at 2.21 Å (135° apart) and 2 Ba at 2.60 Å", "O3": "3 Y (2 at 2.26 and 1 at 2.30 Å) and 2 Ba at 2.80 Å"}, "shortest_distances_of_other_pairs_Å": {"Ba–Ba": 3.43, "Y–Y": 3.43, "Ba–Y": 3.52}, "lowest_mixture_of_other_formulas": [{"formula": "Ba3Y4O9", "space_group": "R32", "share_of_atoms": 0.762, "formation_energy_eV_per_atom": -3.458, "structure_is_from": "the Materials Project"}, {"formula": "Y2O3", "space_group": "Ia-3", "share_of_atoms": 0.238, "formation_energy_eV_per_atom": -3.871, "structure_is_from": "the Materials Project"}], "energy_above_that_mixture_meV_per_atom": 16}, "structure": {"cell": {"a": 3.429, "b": 11.31, "c": 11.411}, "sites": [["Ba", "4c", 0, 0.1124, 0.25], ["Y", "8f", 0, 0.3656, 0.0708], ["O", "4a", 0, 0, 0], ["O", "4c", 0, 0.44, 0.25], ["O", "8f", 0, 0.261, 0.6022]], "relaxed_in": "r²SCAN", "before_relaxation": {"source": "a calculated one from the Alexandria database", "space_group": "Cmcm", "cell": {"a": 3.466, "b": 11.425, "c": 11.518}, "sites": [["Ba", "4c", 0, 0.1117, 0.25], ["Y", "8f", 0, 0.3656, 0.0708], ["O", "4a", 0, 0, 0], ["O", "4c", 0, 0.4395, 0.25], ["O", "8f", 0, 0.2606, 0.6023]]}}, "notes_on_the_results": {"notes": ["Through its 8 O, Ba shares faces with 2 Ba, edges with 10 Y, and corners with 2 Ba and 4 Y. Through its 6 O, Y shares edges with 5 Ba and 5 Y, and corners with 2 Ba and 3 Y (Y–O–Y 135 to 180°).", "The crystal lies 44 meV per atom above another structure of this formula, one from the Materials Project in space group Pnma. That structure has a formation energy of −3.585 eV per atom and 15.6 Å³ per atom, and is listed with 28 atoms in its primitive cell. On its own mesh of k-points, that structure's gap is 3.9 eV in r²SCAN. The Materials Project or the COD lists a sample in that space group.", "The relaxed crystal is itself among the listed phases, one built by analogy.", "No moments survive from a start with parallel spins.", "The band gap is indirect, from the zone-boundary point k = (0, 1, 0.5) to the zone-boundary point k = (0, 1, 0). At their nearest, the two edges' k-points lie 0.28 Å⁻¹ apart. The least direct gap lies at the zone-boundary point k = (0, 1, 0). Here k is in the reciprocal axes of the conventional cell."]}, "run_times": {"relaxation_and_ground_state": ["The learned potential PET-MAD, first guess at the structure, which DFT may not use (14 atoms): 15 s on 4 vCPUs (AMD EPYC).", "r²SCAN single point, 2 runs (14 atoms): 16 s (48 k-points, spin-polarised) and 19 s (192 k-points) on 4 vCPUs (AMD EPYC).", "r²SCAN relaxation (14 atoms, 48 k-points, 5 steps): 16 s on 4 vCPUs (AMD EPYC).", "r²SCAN single point with band energies (14 atoms, 48 k-points, bands at 70 k-points): 11 s on 16 vCPUs (AMD EPYC).", "r²SCAN single point with band energies (14 atoms, 48 k-points, bands at 34 k-points): 13 s on 4 vCPUs (AMD EPYC).", "Together these used 8.2 vCPU-minutes."]}}